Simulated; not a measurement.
{"formula": "Zr2SeS3", "space_group": "C2/m", "property": "phonon spectrum", "method": {"name": "harmonic phonons by finite displacements in r²SCAN+rVV10", "program": "The DFT code for the forces and phonopy 4.13 for the interpolation, with our own scripts for the force constants and sums", "known_error": "In our tests of r²SCAN on insulators without moments, the highest optical frequency at Γ, without any longitudinal shift, was typically 1.3% from the measured one (91 crystals) and the entropy at 298 K 1.2% (62), with nine in ten within about 6 and 4%, but one soft polar mode was 30% too low."}, "notes": ["The force constants are from frozen waves at 6 distinct wavevectors, on a superlattice that is at least 7 Å across.", "The LO–TO splitting is from Born charges and ε∞ found by perturbation theory with r²SCAN.", "The optical frequencies at Γ are without the shift of the longitudinal modes.", "The sums over the modes are given whether or not the crystal survives to each temperature, and leave out anharmonicity and thermal expansion.", "An instability between the calculated wavevectors could be missed, as could a weak one to a uniform strain.", "The Debye temperature is that of a Debye spectrum with the same mean frequency, and can lie far from the usual one, which rests on the sound waves.", "The dispersion's lines are in the reciprocal axes of the conventional cell, and run from Γ up to the wave that doubles the primitive cell. A point with * is interpolated, which is least sure for the lowest branches, and can make a real mode imaginary. At ζ = 0 the longitudinal modes have their shift for that direction. On a superlattice under 10 Å across, a low mode with * can be off by half or more, as one was in our test of HfVGe.", "Wavevectors q are in the reciprocal axes of the conventional cell."], "caution": "Some of these results are doubtful; see the notes after them.", "values": {"has_imaginary_modes": false, "highest_frequency_cm-1": 340, "optical_frequencies_at_gamma_cm-1": [49, 53, 64, 77, 78, 103, 124, 125, 127, 129, 138, 168, 174, 189, 193, 208, 218, 223, 231, 240, 243, 248, 254, 258, 282, 294, 295, 305, 308, 317, 319, 320, 329], "highest_longitudinal_frequency_at_gamma_cm-1": 338, "frequencies_at_zone_boundary_cm-1": {"q = (1, 0, 0)": [14, 19, 41, 45, 50, 62, 76, 77, 103, 124, 125, 127, 132, 139, 167, 175, 191, 193, 206, 219, 223, 230, 239, 244, 247, 253, 258, 278, 296, 300, 305, 310, 322, 323, 335, 340], "q = (0, 0, 1/2)": [25, 34, 43, 46, 63, 64, 72, 73, 97, 97, 124, 127, 154, 160, 175, 185, 188, 192, 223, 223, 224, 240, 244, 247, 251, 255, 278, 286, 290, 295, 306, 308, 319, 319, 333, 335], "q = (1, 0, 1/2)": [34, 43, 44, 48, 58, 61, 71, 72, 96, 97, 124, 128, 158, 164, 176, 183, 188, 192, 220, 222, 223, 239, 244, 247, 253, 255, 276, 279, 283, 292, 306, 310, 326, 329, 329, 332], "q = (1/2, 1/2, 0)": [59, 59, 61, 64, 103, 103, 128, 129, 143, 147, 158, 159, 165, 167, 185, 186, 214, 218, 220, 221, 238, 239, 243, 244, 252, 253, 279, 282, 302, 302, 303, 304, 310, 313, 318, 320], "q = (1/2, 1/2, 1/2)": [60, 61, 61, 62, 117, 118, 120, 120, 146, 150, 156, 156, 167, 168, 185, 185, 215, 218, 228, 229, 232, 233, 243, 243, 252, 254, 278, 280, 299, 300, 303, 303, 315, 316, 318, 318]}, "dispersion_cm-1": {"(ζ, 0, 0)": {"ζ = 0": [0, 0, 0, 49, 53, 64, 77, 78, 103, 124, 125, 127, 129, 138, 168, 174, 189, 193, 208, 219, 223, 231, 240, 243, 248, 254, 258, 283, 294, 295, 305, 308, 317, 320, 329, 338], "ζ = 1/2*": [11, 16, 33, 41, 49, 63, 76, 77, 103, 124, 125, 127, 131, 139, 167, 175, 189, 193, 208, 218, 223, 230, 239, 243, 247, 252, 257, 280, 294, 301, 307, 308, 316, 321, 335, 340], "ζ = 1": [14, 19, 41, 45, 50, 62, 76, 77, 103, 124, 125, 127, 132, 139, 167, 175, 191, 193, 206, 219, 223, 230, 239, 244, 247, 253, 258, 278, 296, 300, 305, 310, 322, 323, 335, 340]}, "(0, ζ, 0)": {"ζ = 0": [0, 0, 0, 49, 53, 64, 77, 78, 103, 125, 127, 129, 138, 147, 168, 189, 193, 208, 211, 218, 231, 240, 243, 248, 254, 258, 282, 294, 295, 305, 308, 317, 319, 320, 326, 329], "ζ = 1/2*": [57, 58, 61, 62, 102, 102, 128, 129, 143, 147, 158, 160, 165, 166, 185, 186, 214, 218, 220, 221, 237, 238, 242, 244, 252, 253, 280, 281, 301, 302, 303, 305, 311, 313, 318, 319], "ζ = 1": [14, 19, 41, 45, 50, 62, 76, 77, 103, 124, 125, 127, 132, 139, 167, 175, 191, 193, 206, 219, 223, 230, 239, 244, 247, 253, 258, 278, 296, 300, 305, 310, 322, 323, 335, 340]}, "(0, 0, ζ)": {"ζ = 0": [0, 0, 0, 49, 53, 64, 77, 78, 103, 124, 125, 127, 130, 168, 174, 184, 189, 193, 216, 223, 231, 240, 243, 248, 254, 258, 275, 283, 295, 298, 305, 310, 317, 320, 329, 337], "ζ = 1/4*": [15, 23, 37, 41, 60, 62, 64, 89, 102, 103, 124, 127, 145, 165, 175, 185, 188, 192, 218, 223, 229, 240, 243, 247, 253, 257, 276, 284, 293, 296, 305, 309, 318, 320, 330, 337], "ζ = 1/2": [25, 34, 43, 46, 63, 64, 72, 73, 97, 97, 124, 127, 154, 160, 175, 185, 188, 192, 223, 223, 224, 240, 244, 247, 251, 255, 278, 286, 290, 295, 306, 308, 319, 319, 333, 335]}}, "density_of_states": {"bin_width_cm-1": 20, "percent_of_modes": [0, 1, 6, 7, 3, 4, 5, 9, 7, 3, 7, 9, 11, 2, 9, 12, 4]}, "mean_frequency_cm-1": 200, "mean_frequency_by_element_cm-1": {"Zr": 152, "Se": 150, "S": 249}, "debye_temperature_of_the_mean_frequency_K": 384, "widest_gap_cm-1": 0, "zero_point_energy_meV_per_atom": 37.2, "vibrational_free_energy_meV_per_atom": {"50 K": 37, "100 K": 33, "200 K": 17, "298 K": -10, "600 K": -133, "1000 K": -356}, "vibrational_entropy_J_per_K_mol_atoms": {"50 K": 3.2, "100 K": 9.6, "200 K": 21.6, "298 K": 30.3, "600 K": 46.9, "1000 K": 59.5}, "isochoric_heat_capacity_J_per_K_mol_atoms": {"50 K": 5.7, "100 K": 13.4, "200 K": 20.6, "298 K": 22.8, "600 K": 24.4, "1000 K": 24.7}, "isochoric_specific_heat_at_298_K_J_per_g_K": 0.383, "mean_on_site_force_constant_N_per_m": {"Zr": 166, "Se": 118, "S": 125}, "rms_displacement_along_one_axis_at_298_K_Å": {"Zr": 0.106, "Se": 0.096, "S": 0.097}, "rms_displacement_along_one_axis_at_0_K_Å": {"Zr": 0.042, "Se": 0.042, "S": 0.05}, "rms_displacement_by_axis_at_298_K_Å": {"Zr": {"a": 0.122, "b": 0.082, "c": 0.088}, "Se": {"a": 0.101, "b": 0.09, "c": 0.097}, "S": {"a": 0.102, "b": 0.087, "c": 0.097}}}, "structure": {"cell": {"a": 16.075, "b": 3.707, "c": 12.832, "beta": 130.54}, "sites": [["Zr", "4i", 0.2457, 0, 0.1206], ["Zr", "4i", 0.2528, 0, 0.626], ["Se", "4i", 0.1209, 0, 0.6865], ["S", "4i", 0.1314, 0, 0.1949], ["S", "4i", 0.3677, 0, 0.0549], ["S", "4i", 0.3662, 0, 0.5518]], "relaxed_in": "r²SCAN+rVV10", "starting_structure": "a calculated one from the Alexandria database"}, "ground_state": {"method": "r²SCAN+rVV10", "program": "dft", "energy_above_hull_meV_per_atom": 10, "magnetic_order": "none"}, "notes_on_the_results": {"notes": ["The zone's boundary is listed only where a wave doubles the cell. The softest mode there has 54% of its kinetic energy on Zr, 28% on S and 18% on Se, and moves the atoms mostly along c.", "The spectrum has no gap wider than 6 cm⁻¹.", "The displacements are rough, since they rest on long waves that slide layers, chains or molecules past one another.", "The remaining notes are on the crystal's structure and ground state.", "At its size, the gap in r²SCAN+rVV10 is typically 20 to 40% too narrow, by our tests, and can be under half the real one."]}, "run_times": {"this_property": ["r²SCAN+rVV10 single point, 97 runs: from 17 s (12 atoms, 256 k-points) to 67 s (24 atoms, 128 k-points) on 16 vCPUs (AMD EPYC), summing to 68 min.", "r²SCAN DFPT permittivity and Born charges with their ground state (12 atoms, 80 k-points, 320-point k-mesh for the density and further k-points of its own for the field's response): 96 s on 16 vCPUs (AMD EPYC).", "phonopy, phonon spectrum and thermal properties from given force constants (12 atoms): 10 s on 4 vCPUs (Intel Xeon).", "phonopy, phonon density of states from given force constants (12 atoms): 4 s on 4 vCPUs (Intel Xeon).", "phonopy, phonon dispersion from given force constants (12 atoms): 2 s on 4 vCPUs (Intel Xeon).", "Together these used 19 vCPU-hours."]}}